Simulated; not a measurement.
{"formula": "LaPdIn2", "space_group": "Cmcm", "property": "phonon-limited electrical resistivity", "method": {"name": "Harmonic phonons and their coupling to the electrons by linear response in r²SCAN, without spin–orbit coupling, and then the Boltzmann equation, whose result our own script scales to the converged plasma energy", "program": "dft", "known_error": "In our tests it gave 0.35 to 1.6 times the measured resistivities of 37 compounds, and typically 0.85 times."}, "notes": ["The mesh of phonons stands for a supercell 13 Å wide. The electrons' smearing of 0.4 eV, with which the phonons were calculated, can hide a weak charge-density wave. For the sums over the Fermi surface, the phonons and their coupling were interpolated onto a much denser mesh.", "The resistivity that is given without an axis is the inverse of the conductivity's mean over directions, the mean free path is a mean too, and the plasma energy a root mean square.", "In our tests on 20 superconductors, λ in r²SCAN was typically 1.5 times the value inferred from experiment."], "caution": "Some of these results are doubtful; see the notes after them.", "structure": {"cell": {"a": 4.679, "b": 10.833, "c": 7.528}, "sites": [["La", "4c", 0, 0.0755, 0.25], ["Pd", "4c", 0, 0.7941, 0.25], ["In", "8f", 0, 0.3596, 0.0512]], "relaxed_in": "r²SCAN", "starting_structure": "a measured one from the Crystallography Open Database"}, "values": {"resistivity_300K_microohm_cm": 78, "resistivity_by_axis_300K_microohm_cm": {"a": 78, "b": 72, "c": 86}, "resistivity_rise_300K_percent_per_K": 0.34, "resistivity_77K_microohm_cm": 17, "resistivity_of_8nm_wire_along_best_of_three_axes_300K_microohm_cm": 87, "current_weighted_mean_free_path_300K_nm": 2.7, "drude_lifetime_300K_fs": 5.8, "electronic_thermal_conductivity_by_wiedemann_franz_300K_W_per_m_K": 9.4, "plasma_energy_eV": 3.3, "plasma_energy_by_axis_eV": {"a": 3.3, "b": 3.4, "c": 3.1}, "root_mean_square_fermi_speed_1e6_m_per_s": 0.34, "states_of_both_spins_at_fermi_level_per_eV_per_atom": 0.85, "electron_phonon_coupling_lambda": 0.74, "transport_electron_phonon_coupling": 0.75, "phonon_energy_below_which_half_of_the_transport_coupling_lies_meV": 9.0, "phonon_energy_below_which_half_of_the_resistivity_at_77K_lies_meV": 8.5}, "ground_state": {"method": "r²SCAN", "program": "dft", "energy_above_hull_meV_per_atom": 4, "magnetic_order": "none"}, "notes_on_the_results": {"notes": ["The density of states is averaged over much less than 0.1 eV, and a mean over that range differs from it.", "In μΩ cm, the resistivity is 1207 times the transport coupling, λ_tr, over the square of the plasma energy in eV, times 0.99 for how fully 300 K excites the phonons, and times 0.94 for the rest: the current favours the states that scatter least, and the bands change within kT of the Fermi level. The rise with temperature and the value at 77 K are by Ziman's formula, which at 77 K lay 10 to 80% above the full Boltzmann equation in our tests.", "The mean free path is so short that a real crystal's resistivity would begin to saturate, below the value given. The wire is a square one along b, the best of three directions at right angles, whose walls scatter every electron diffusely. Wires in other directions may differ: in our two tests on cubic metals, they gave up to 7% more in NiAl, and about twice as much in ReO₃.", "The mean free path isn't scaled to the converged plasma energy, and its convergence with the mesh for the Fermi surface wasn't checked. With an eighth of the points on the mesh for the Fermi surface, the resistivity comes out 1% lower, and the wire's differs by 1%. The full mesh's density of states is within 3% of the converged one. The phonons' own mesh wasn't refined. At q = (0, 0, 0.5), q = (0, 1, 0.5) and q = (0.5, 0.5, 0) in the reciprocal axes of the cell that is given, where a distortion would double the primitive cell, the phonons are merely interpolated, so an instability there could be missed.", "The Fermi level lies on a narrow peak, where the density of states is 38% above its mean over about 0.2 eV either way. The smeared phonons don't feel that peak, and scattering would wash it out, so λ may be too high. Spin fluctuations are left out, and if they are strong here they would add to the resistivity.", "The remaining notes are on the crystal's structure and ground state.", "Learned potentials relaxed some other structures of this formula and put them higher, and DFT didn't calculate them, so one may still be lower."]}, "run_times": {"this_property": ["r²SCAN single point, 2 runs (8 atoms): 5 s (75 k-points) and 38 s (540 k-points) on 4 vCPUs.", "r²SCAN relaxation (8 atoms, 240 k-points, 5 steps): 10 s on 16 vCPUs (AMD EPYC).", "r²SCAN DFPT electron–phonon coupling with its ground state, Boltzmann resistivity and Eliashberg equations (8 atoms, 324 k-points, 12-point q-mesh, 2,592-point fine k- and q-mesh): 1.7 h on 60 vCPUs (Intel Xeon).", "Together these used 102 vCPU-hours."]}}